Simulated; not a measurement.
{"subject": "A step of wet etching: the Si–O bond of Si(CH₃)(OH)₂–OSiH₃, attacked in water by HO₂⁻, keeping its O–O bond, with 3 further water molecules", "context": "The cluster is a free molecule that stands for one site of a low-k organosilicate, with no lattice to hold it. The etchant is met in the SC-1 clean. Clusters and etchants are crossed systematically, so this needn't be a workable etch, and one step's rate isn't a film's etch rate.", "cluster_smiles": "C[Si:1](O)(O)[O:2][SiH3]", "etchant_smiles": "[O-:3]O", "numbered_atoms": "1 is the centre, 2 leaves it, and 3 or an atom like it attacks. Protons on N, O, S and halogens are free to move, so the names are of the starting forms.", "total_charge": -1, "method": {"search": "A learned potential (OrbMol-v2), with a correction for the solvent that we fitted to DFT, searched at random for the complexes, intermediates and saddles, with protons passing directly or by way of the other molecules. It kept only paths on which the named etchant breaks the named bond, though a water may bind the centre too, and which leave the cluster's other bonds whole. So an attack by another of the molecules, on another bond or on a capping group may be faster. Most of that search ran on a quicker network that we taught to copy the potential, which then refined the lowest. All structures are closed shells, so no path by way of radicals, or of the solid's own electrons and holes, was searched.", "structures_and_vibrations": "B3LYP-D4 in PySCF, in a C-PCM continuum of water with SMD's radii (but at least 2 Å for metals), then converged the lowest candidates, followed each saddle downhill to both its ends by relaxations in short steps, and gave the vibrations, by differences of its forces. Its basis is def2-SVP on H to F, and def2-TZVP on heavier atoms without the main groups' f functions, with diffuse functions on N, chalcogens and halogens. Every structure, vibration and energy here is from DFT or beyond. ", "energies": "Final energies are single points by PySCF, in the def2-TZVPD basis with density fitting, in SMD's continuum of water at 25 °C, with SMD18's radii for Br and I and at least 2 Å for each metal. Elements past Kr have def2's scalar-relativistic core potentials, and there is no other relativity, no spin–orbit coupling and no counterpoise correction. The second continuum is C-PCM, with 1.2 times the van der Waals radii (1.32 Å for H, and at least 2.4 Å for metals) and no surface tensions. The values in a vacuum are on the same structures. There most ions with two or more negative charges don't bind their last electrons, which only the basis holds in. CCSD(T) is a composite estimate of its basis limit in a vacuum, with ωB97M-V's solvation energy added: Hartree–Fock in quadruple zeta, MP2's correlation extrapolated from triple and quadruple zeta (both by PySCF), and Psi4's DLPNO-CCSD(T) less its local MP2 in triple zeta, with its normal cut-offs, but for a tight one on pairs and looser ones on triples. The bases are jun-cc-pV(n+d)Z for H, B to F and Al to Cl, cc-pwCVnZ for the d block, and aug-cc-pwCVnZ less its highest diffuse shell for the heavier p block, with core potentials from Cu on. The d block's outer cores and the heavier p block's d shells are correlated, and other cores are frozen. On 14 small reactions of ours, the local approximation was 0.014 eV (0.6% of their mean size) from canonical CCSD(T) on average, and at most 0.04 eV (3%), and bound every complex a little too weakly.", "charges_and_bond_orders": "Charges, Wiberg's bond orders (both in intrinsic atomic orbitals) and frontier levels are ωB97M-V's in SMD. Atoms are numbered by their lines in that point's own structure, and angles are in degrees.", "free_energies": "A free energy adds to each method's energy the zero-point and thermal terms of a rigid rotor and harmonic oscillator, with Grimme's free-rotor entropy for soft modes, at 1 mol/L. Each state is the lowest arrangement that was found for it, with no symmetry number or entropy of conformers, so values are for one bond. Changes of conformer and of hydrogen bonds, the moves of protons away from an intermediate's centre or within the reactants' and products' complexes, and a metal's uptake of water are all taken to be fast.", "barriers_and_rates": "The barrier is the largest rise in free energy along the path, from the separate reactants, their complex, or any intermediate that is reached before that rise's top. B3LYP-D4, with estimated thermal terms, judges which minima off the path are so reached. But where such a minimum seemed deep enough to raise the barrier, and its way in lay within about 30 kJ/mol of that top, ωB97M-V at 25 °C settles it for all methods. Every method's barrier is along the path that is lowest by ωB97M-V, which needn't be its own lowest. Rates are Eyring's, with no tunnelling or recrossing. The continuum is that of pure water at 25 °C at every temperature, which is a rough stand-in for a hot or concentrated bath, and its own entropy is counted in the energy. Bringing molecules together costs a gas's entropy here, so a barrier from the separate reactants probably grows too fast with temperature, by roughly 15 kJ/mol in 100 K, and these rates give no reliable activation energy."}, "known_errors": "These calculations missed their check against measurements, in every method. On 31 measured rates of molecules in water, ωB97M-V's barriers are 13 kJ/mol (17%) off on average, which is over a hundredfold in rate. It orders 49 of 53 clearly different pairs of molecules' rates rightly, but its differences are about as far off as the measured ones are large. Against 19 etch rates of Si, Ge and their compounds, each taken as one site's barrier, it's 27 kJ/mol (30%) off, and orders only 16 of 21 clear pairs rightly, so it doesn't predict selectivities. Its 22 activation energies are 30 kJ/mol (51%) too low on average. No molecule tested an oxidation, fluoride's attack on Si, or any bond of Si or Ge but Si–O, and nothing tested HfO₂, ZrO₂, a low-k film or any III–V compound but AlN. For Si–O bonds, ωB97M-V's barriers are 13 kJ/mol (19%) too high on average for four methylsiloxanes with H₃O⁺ and OH⁻, but 30 (30%) too low against six etch rates of silica. In our own tests, three new searches in place of the one, with an earlier and less thorough way of following them up, moved 102 barriers by 4 kJ/mol (6%) on average, 13 of them by over 10, and by at most 26. Converging and vibrating the structures again in a triple-zeta basis on every atom moved 21 smaller cases' barriers by 1.2 kJ/mol (1.4%) on average, and by at most 4. The forces leave out the grid's response. Adding it, on a finer grid, moved 34 structures' free energies by 0.3 kJ/mol on average (0.4% of a typical barrier), and by at most 3.", "separate_reactants": {"about": "The zero of every level is the cluster alone at 1 mol/L, and the etchant together with its waters at 1 mol/L, each in the continuum. The etchant's waters are arranged as in a further search, for forms with fewer hydrogen bonds, whose softer vibrations lower the free energy. ", "cluster": {"centre": "Si2", "centre's_charge": 1.86, "centre's_neighbours": [{"atoms": "Si2–O5", "group": "O(Si), which leaves", "length_ang": 1.635, "bond_order": 0.72, "charge": -1.02, "hydrogen_bonds_accepted": 0}, {"atoms": "Si2–C1", "group": "CH₃", "length_ang": 1.839, "bond_order": 0.8, "charge": -0.94, "angle_from_the_leaving_atom": 112}, {"atoms": "Si2–O3", "group": "OH", "length_ang": 1.648, "bond_order": 0.75, "charge": -0.91, "hydrogen_bonds_accepted": 0, "angle_from_the_leaving_atom": 110}, {"atoms": "Si2–O4", "group": "OH", "length_ang": 1.653, "bond_order": 0.74, "charge": -0.92, "hydrogen_bonds_accepted": 0, "angle_from_the_leaving_atom": 104}], "highest_filled_eV": -10.98, "lowest_empty_eV": 0.73}, "etchant_with_its_waters": {"molecules": "HO₂⁻ + 3 H₂O", "highest_filled_eV": -8.871, "imaginary_modes_counted_as_real_per_cm": ["54i"]}}, "mechanism": "associative: the centre takes a new group, and the bond breaks afterwards", "lowest_path_found": [{"point": "the reactants' complex", "molecules": "Si₂CH₇O₃⁻ + H₂O₂ + 3 H₂O", "free_energy_at_25_C_kJ_per_mol": {"ωB97M-V": 4.2, "PBE0-D3(BJ)": -0.7, "r²SCAN-D4": -3.7, "LC-ωPBE-D3(BJ)": 6.4, "ωB97M-V in C-PCM": -2.2}, "energy_without_thermal_terms_by_ωB97M-V_kJ_per_mol": -73.4, "centre": "Si2", "centre's_charge": 1.79, "centre's_neighbours": [{"atoms": "Si2–O5", "group": "O(Si), which leaves", "length_ang": 1.666, "bond_order": 0.67, "charge": -1.02, "hydrogen_bonds_accepted": 0}, {"atoms": "Si2–C1", "group": "CH₃", "length_ang": 1.853, "bond_order": 0.78, "charge": -0.94, "angle_from_the_leaving_atom": 107}, {"atoms": "Si2–O3", "group": "O", "length_ang": 1.607, "bond_order": 0.9, "charge": -1.03, "hydrogen_bonds_accepted": 3, "angle_from_the_leaving_atom": 110}, {"atoms": "Si2–O4", "group": "OH", "length_ang": 1.667, "bond_order": 0.72, "charge": -0.94, "hydrogen_bonds_accepted": 0, "angle_from_the_leaving_atom": 107}]}, {"point": "saddle 1", "what": "Between the two ends of its descents, Si2–O7 forms.", "unstable_mode_per_cm": "107i", "that_mode_mostly_changes": ["Si2–O7"], "free_energy_at_25_C_kJ_per_mol": {"ωB97M-V": 40.2, "PBE0-D3(BJ)": 47.7, "r²SCAN-D4": 36.8, "LC-ωPBE-D3(BJ)": 51.6, "ωB97M-V in C-PCM": 34.6}, "energy_without_thermal_terms_by_ωB97M-V_kJ_per_mol": -36.6, "centre": "Si2", "centre's_charge": 1.79, "centre's_neighbours": [{"atoms": "Si2–O5", "group": "O(Si), which leaves", "length_ang": 1.692, "bond_order": 0.62, "charge": -1.04, "hydrogen_bonds_accepted": 0}, {"atoms": "Si2–C1", "group": "CH₃", "length_ang": 1.861, "bond_order": 0.78, "charge": -0.92, "angle_from_the_leaving_atom": 100}, {"atoms": "Si2–O3", "group": "OH", "length_ang": 1.666, "bond_order": 0.73, "charge": -0.93, "hydrogen_bonds_accepted": 0, "angle_from_the_leaving_atom": 98}, {"atoms": "Si2–O4", "group": "OH", "length_ang": 1.659, "bond_order": 0.74, "charge": -0.93, "hydrogen_bonds_accepted": 0, "angle_from_the_leaving_atom": 99}, {"atoms": "Si2–O7", "group": "O(O)", "length_ang": 2.371, "bond_order": 0.2, "charge": -0.54, "hydrogen_bonds_accepted": 2, "angle_from_the_leaving_atom": 176}]}, {"point": "intermediate 1", "what": "an adduct", "molecules": "Si₂CH₉O₅⁻ + 3 H₂O", "free_energy_at_25_C_kJ_per_mol": {"ωB97M-V": 31.8, "PBE0-D3(BJ)": 37.9, "r²SCAN-D4": 28.7, "ωB97M-V in C-PCM": 25.8}, "energy_without_thermal_terms_by_ωB97M-V_kJ_per_mol": -54.7, "centre": "Si2", "centre's_charge": 1.76, "centre's_neighbours": [{"atoms": "Si2–O5", "group": "O(Si), which leaves", "length_ang": 1.761, "bond_order": 0.54, "charge": -1.05, "hydrogen_bonds_accepted": 0}, {"atoms": "Si2–C1", "group": "CH₃", "length_ang": 1.88, "bond_order": 0.75, "charge": -0.92, "angle_from_the_leaving_atom": 93}, {"atoms": "Si2–O3", "group": "OH", "length_ang": 1.688, "bond_order": 0.71, "charge": -0.91, "hydrogen_bonds_accepted": 0, "angle_from_the_leaving_atom": 91}, {"atoms": "Si2–O4", "group": "OH", "length_ang": 1.715, "bond_order": 0.63, "charge": -0.85, "hydrogen_bonds_accepted": 2, "angle_from_the_leaving_atom": 92}, {"atoms": "Si2–O7", "group": "O(O)", "length_ang": 1.876, "bond_order": 0.46, "charge": -0.54, "hydrogen_bonds_accepted": 1, "angle_from_the_leaving_atom": 179}]}, {"point": "saddle 2", "what": "Between the two ends of its descents, Si2–O5 breaks.", "unstable_mode_per_cm": "176i", "that_mode_mostly_changes": ["Si2–O5"], "free_energy_at_25_C_kJ_per_mol": {"ωB97M-V": 64.0, "PBE0-D3(BJ)": 67.0, "r²SCAN-D4": 58.6, "LC-ωPBE-D3(BJ)": 72.3, "ωB97M-V in C-PCM": 58.7}, "energy_without_thermal_terms_by_ωB97M-V_kJ_per_mol": -21.0, "centre": "Si2", "centre's_charge": 1.77, "centre's_neighbours": [{"atoms": "Si2–O5", "group": "O(Si), which leaves", "length_ang": 2.304, "bond_order": 0.22, "charge": -1.02, "hydrogen_bonds_accepted": 2}, {"atoms": "Si2–C1", "group": "CH₃", "length_ang": 1.854, "bond_order": 0.8, "charge": -0.92, "angle_from_the_leaving_atom": 88}, {"atoms": "Si2–O3", "group": "OH", "length_ang": 1.658, "bond_order": 0.75, "charge": -0.9, "hydrogen_bonds_accepted": 0, "angle_from_the_leaving_atom": 79}, {"atoms": "Si2–O4", "group": "OH", "length_ang": 1.7, "bond_order": 0.64, "charge": -0.89, "hydrogen_bonds_accepted": 1, "angle_from_the_leaving_atom": 166}, {"atoms": "Si2–O7", "group": "O(O)", "length_ang": 1.716, "bond_order": 0.65, "charge": -0.54, "hydrogen_bonds_accepted": 1, "angle_from_the_leaving_atom": 82}]}, {"point": "the products' complex", "molecules": "SiCH₆O₄ + SiH₃O⁻ + 3 H₂O", "free_energy_at_25_C_kJ_per_mol": {"ωB97M-V": 20.0, "PBE0-D3(BJ)": 14.2, "r²SCAN-D4": 5.9, "LC-ωPBE-D3(BJ)": 27.1, "ωB97M-V in C-PCM": 10.7}, "energy_without_thermal_terms_by_ωB97M-V_kJ_per_mol": -61.8, "centre": "Si2", "centre's_charge": 1.82, "centre's_neighbours": [{"atoms": "Si2–O5", "group": "O(Si), which leaves", "length_ang": 3.551, "bond_order": 0, "charge": -1.03, "hydrogen_bonds_accepted": 3}, {"atoms": "Si2–C1", "group": "CH₃", "length_ang": 1.839, "bond_order": 0.82, "charge": -0.93}, {"atoms": "Si2–O3", "group": "OH", "length_ang": 1.626, "bond_order": 0.82, "charge": -0.95, "hydrogen_bonds_accepted": 0}, {"atoms": "Si2–O4", "group": "OH", "length_ang": 1.64, "bond_order": 0.77, "charge": -0.94, "hydrogen_bonds_accepted": 0}, {"atoms": "Si2–O7", "group": "O(O)", "length_ang": 1.708, "bond_order": 0.61, "charge": -0.55, "hydrogen_bonds_accepted": 1}]}], "barrier": {"at_25_C_kJ_per_mol": {"ωB97M-V": 64.0, "PBE0-D3(BJ)": 67.7, "r²SCAN-D4": 62.3, "LC-ωPBE-D3(BJ)": 72.3, "ωB97M-V in C-PCM": 60.9}, "range_over_the_methods_kJ_per_mol": 11.4, "that_range_as_percent_of_ωB97M-V's_barrier": 18, "by_ωB97M-V_it_runs": "from the separate reactants to saddle 2", "its_parts_by_ωB97M-V_kJ_per_mol": {"energy_in_a_vacuum": -96.0, "the_continuum": 75.0, "zero_point_energy": 19.6, "thermal_enthalpy": -7.7, "minus_T_times_entropy": 73.0}, "the_same_rise_by_the_structures'_B3LYP-D4_kJ_per_mol": 73.5}, "rates": [{"celsius": 25, "barrier_by_ωB97M-V_kJ_per_mol": 64.0, "log10_of_the_rate_per_second_with_1_mol_per_L_of_etchant": {"ωB97M-V": 1.6, "PBE0-D3(BJ)": 0.9, "r²SCAN-D4": 1.9, "LC-ωPBE-D3(BJ)": 0.1, "ωB97M-V in C-PCM": 2.1}, "log10_of_the_dilute_rate_constant_from_the_separate_reactants_by_ωB97M-V_L_per_mol_s": 1.6}, {"celsius": 80, "barrier_by_ωB97M-V_kJ_per_mol": 76.5, "log10_of_the_rate_per_second_with_1_mol_per_L_of_etchant": {"ωB97M-V": 1.5, "PBE0-D3(BJ)": 1.1, "r²SCAN-D4": 2.3, "LC-ωPBE-D3(BJ)": 0.3, "ωB97M-V in C-PCM": 2.3}}], "net_reaction": {"about": "That bond's reaction with the neutral reagent, between separate molecules in the continuum with no explicit water, each at 1 mol/L but for water, which is pure. Against eight measured equilibria, ωB97M-V's net reactions are 28 kJ/mol (109%) too favourable for the four in which HF replaces a borate's OH, and 6 (47%) off on average for the rest.", "smiles": "C[Si](O)(O)O[SiH3] + OO >> C[Si](O)(O)OO + O[SiH3]", "free_energy_at_25_C_kJ_per_mol": {"ωB97M-V": 25.6, "PBE0-D3(BJ)": 27.2, "r²SCAN-D4": 23.1, "LC-ωPBE-D3(BJ)": 29.5, "CCSD(T)": 27.0, "ωB97M-V in C-PCM": 26.1}, "energy_without_thermal_terms_by_ωB97M-V_kJ_per_mol": 29.4}, "starts_in_the_search": 9625, "series": ["Si–OSiH₃, with OH or CH₃ on the centre, in which what changes is the number of CH₃ groups on the centre", "Si(OH)₂R–OSiH₃, in which what changes is the group R on the centre", "Si(CH₃)(OH)₂–OSiH₃ with each etchant"], "structures_ang": {"the separate cluster": ["C -0.397 -0.706 -1.971", "Si 0.187 -0.639 -0.228", "O 1.637 -1.423 -0.179", "O -0.876 -1.294 0.856", "O 0.368 0.902 0.288", "Si 0.000 2.008 1.450", "H -0.552 -1.749 -2.290", "H -1.351 -0.166 -2.078", "H 0.341 -0.245 -2.646", "H 2.095 -1.509 0.671", "H -1.137 -2.221 0.750", "H 0.542 1.575 2.761", "H 0.614 3.298 1.059", "H -1.471 2.168 1.558"], "the reactants' complex": ["C -1.324 2.456 1.220", "Si -0.822 0.834 0.479", "O 0.653 0.339 0.882", "O -1.955 -0.304 0.923", "O -0.935 1.011 -1.173", "Si -1.323 0.281 -2.585", "O 0.724 -2.055 1.851", "O -0.401 -2.616 1.134", "O 2.308 1.990 2.133", "O 2.158 -0.566 -1.074", "O 0.668 -2.813 -1.308", "H -2.362 2.713 0.951", "H -0.669 3.266 0.861", "H -1.253 2.423 2.320", "H 0.728 -1.087 1.519", "H -1.580 -1.210 1.004", "H -2.221 1.171 -3.363", "H -2.013 -1.011 -2.348", "H -0.096 0.032 -3.382", "H -0.023 -2.771 0.218", "H 1.662 1.375 1.676", "H 1.867 2.241 2.957", "H 1.593 -0.153 -0.349", "H 2.093 0.037 -1.828", "H 1.264 -3.570 -1.415", "H 1.260 -2.013 -1.305"], "saddle 1": ["C 0.752 -0.626 1.832", "Si 0.985 -0.236 0.027", "O 1.447 1.282 -0.480", "O 0.056 -1.068 -1.067", "O 2.460 -1.019 -0.245", "Si 3.279 -1.613 -1.527", "O -0.986 0.997 0.490", "O -1.208 2.012 -0.541", "O -2.440 -0.090 -1.919", "O -3.311 -0.181 0.661", "O -0.399 2.605 2.507", "H -0.293 -0.547 2.161", "H 1.355 0.063 2.446", "H 1.108 -1.649 2.035", "H 0.677 1.873 -0.597", "H -0.829 -0.723 -1.306", "H 2.758 -2.946 -1.930", "H 4.706 -1.766 -1.146", "H 3.198 -0.710 -2.705", "H -1.644 1.491 -1.250", "H -2.945 -0.389 -2.689", "H -2.995 -0.265 -1.122", "H -2.400 0.264 0.684", "H -3.185 -1.039 1.093", "H 0.462 2.310 2.836", "H -0.610 1.971 1.755"], "intermediate 1": ["C 0.328 -1.323 1.672", "Si 0.794 -0.091 0.331", "O 1.872 1.196 0.507", "O -0.066 -0.171 -1.150", "O 2.080 -1.115 -0.299", "Si 3.648 -0.896 -0.665", "O -0.578 0.989 1.019", "O -0.581 2.377 0.577", "O -3.138 0.259 1.241", "O -2.557 -1.517 -0.859", "O -1.706 1.846 -1.867", "H 1.148 -1.369 2.409", "H 0.236 -2.328 1.232", "H -0.600 -1.089 2.212", "H 1.408 2.028 0.694", "H 0.441 -0.638 -1.832", "H 4.472 -0.530 0.520", "H 3.866 0.148 -1.705", "H 4.187 -2.175 -1.202", "H -1.051 2.330 -0.294", "H -2.188 0.561 1.174", "H -3.665 1.015 0.943", "H -1.676 -1.123 -1.030", "H -2.900 -0.957 -0.127", "H -2.620 1.540 -1.767", "H -1.152 1.035 -1.735"], "saddle 2": ["C -0.164 2.305 -1.069", "Si 0.155 0.492 -0.854", "O 1.554 -0.040 -0.142", "O 0.609 -0.116 -2.376", "O -0.371 0.764 1.372", "Si -0.264 2.046 2.357", "O -1.270 -0.463 -0.816", "O -2.316 -0.119 0.127", "O 0.003 -1.801 2.341", "O -0.494 -3.092 -0.189", "O 1.461 -2.755 -2.208", "H -1.165 2.576 -0.703", "H 0.573 2.902 -0.509", "H -0.093 2.588 -2.131", "H 1.522 0.080 0.819", "H -0.030 0.012 -3.092", "H 1.038 2.761 2.205", "H -0.374 1.637 3.788", "H -1.340 3.051 2.109", "H -1.738 0.272 0.865", "H -0.095 -2.323 1.517", "H -0.131 -0.868 2.045", "H -0.918 -2.240 -0.424", "H 0.260 -3.130 -0.818", "H 2.379 -2.733 -1.899", "H 1.210 -1.806 -2.316"], "the products' complex": ["C 0.650 -2.716 2.368", "Si 0.650 -1.393 1.091", "O -0.662 -1.520 0.137", "O 2.065 -1.369 0.264", "O -0.846 0.347 -1.620", "Si -1.709 0.238 -2.981", "O 0.680 0.155 1.811", "O -0.590 0.480 2.437", "O 1.808 0.590 -1.586", "O 1.839 2.384 0.606", "O -1.541 1.878 0.396", "H 0.615 -3.712 1.898", "H 1.557 -2.657 2.990", "H -0.228 -2.617 3.024", "H -0.775 -0.813 -0.593", "H 2.092 -0.699 -0.475", "H -2.283 -1.128 -3.187", "H -0.893 0.540 -4.197", "H -2.865 1.187 -3.000", "H -1.024 1.024 1.708", "H 1.922 1.330 -0.951", "H 0.813 0.520 -1.681", "H 1.408 1.643 1.088", "H 1.131 3.033 0.477", "H -2.506 1.956 0.387", "H -1.309 1.319 -0.412"]}, "run_times": ["search by a learned potential (OrbMol-v2) plus a model of solvation (26 atoms): 709 s on 32 vCPUs (Intel Xeon).", "convergence of saddles, with the descents to their ends, by B3LYP-D4 in C-PCM water, in PySCF, 2 runs (26 atoms): 626 to 661 s each on 8 vCPUs (AMD EPYC, Intel Xeon).", "relaxation of the lowest candidates by B3LYP-D4 in C-PCM water, in PySCF, 3 runs (26 atoms): 370 to 439 s each on 8 vCPUs (AMD EPYC, Intel Xeon).", "vibrations by B3LYP-D4 in C-PCM water, in PySCF, 5 runs (26 atoms): 586 to 838 s each on 16 vCPUs (AMD EPYC, Intel Xeon).", "search by a learned potential (OrbMol-v2) plus a model of solvation, 3 runs (12 to 14 atoms): 21 to 329 s each on 16 vCPUs (AMD EPYC, Intel Xeon).", "relaxation of the lowest candidates by B3LYP-D4 in C-PCM water, in PySCF, 5 runs (4 to 14 atoms): 17 to 193 s each on 4 vCPUs (AMD EPYC).", "vibrations by B3LYP-D4 in C-PCM water, in PySCF, 5 runs (4 to 14 atoms): 13 to 393 s each on 4 vCPUs (AMD EPYC, Intel Xeon).", "search by a learned potential (OrbMol-v2) plus a model of solvation, 2 runs (4 to 6 atoms): 18 to 60 s each on 4 vCPUs (AMD EPYC).", "def2-TZVPD single points in PySCF, in four functionals in SMD water, and in ωB97M-V also in C-PCM and a vacuum, 10 runs (4 to 26 atoms): 22 to 1,050 s each on 4 vCPUs (AMD EPYC, Intel Xeon)."]}